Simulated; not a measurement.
{"formula": "Bi4GeTe7", "space_group": "P-3m1", "property": "quasiparticle band gap", "method": {"name": "G₀W₀ from r²SCAN, without phonons or spin–orbit coupling", "program": "dft", "known_error": "In our tests on nine simple compounds of Tl, Pb or Bi, G₀W₀ from r²SCAN was 0.7 eV too wide on average without spin–orbit coupling."}, "notes": ["Spin–orbit coupling on Bi and Te can narrow the gap by tenths of an eV or more where their p or d states form a band edge, above all a degenerate one.", "The DFT code gives the quasiparticle levels, and our own scripts extrapolate them in plane waves and k-points and interpolate them onto a denser mesh of k-points."], "structure": {"cell": {"a": 4.359, "c": 24.436}, "sites": [["Bi", "2d", "1/3", "2/3", 0.1523], ["Bi", "2d", "1/3", "2/3", 0.4159], ["Ge", "1a", 0, 0, 0], ["Te", "1b", 0, 0, 0.5], ["Te", "2c", 0, 0, 0.2231], ["Te", "2d", "1/3", "2/3", 0.6549], ["Te", "2d", "1/3", "2/3", 0.9329]], "relaxed_in": "r²SCAN+rVV10", "starting_structure": "a calculated one from the Materials Project"}, "values": {"band_gap_eV": 0.99, "gap_type": "direct", "valence_top_at": "A", "conduction_bottom_at": "A", "least_direct_gap_eV": 0.99, "numerical_error_eV": 0.06, "quasiparticle_weight_at_valence_top": 0.76, "quasiparticle_weight_at_conduction_bottom": 0.77, "gap_between_the_same_states_in_r²SCAN_eV": 0.81, "gap_between_the_same_states_with_bare_exchange_eV": 4.5, "band_gap_with_spin_orbit_eV": null}, "measured": ["Measured: band gap 0.22 eV (0 K, intrinsic conductivity against temperature).", "Measured: band gap 0.21 eV (powder, temperature dependence of resistivity in the intrinsic region).", "Measured: band gap 0.21 eV (electrical resistivity).", "Measured: band gap 0.17 eV (layered, alternating Bi2Te3 quintuple and GeBi2Te4 septuple layers, PbBi4Te7 type, single crystal, 23 K, ARPES)."], "ground_state": {"method": "r²SCAN+rVV10", "program": "dft", "energy_above_hull_meV_per_atom": 11, "band_gap_eV": 0.79, "band_gap_with_spin_orbit_eV": 0.0, "magnetic_order": "none"}, "notes_on_the_results": {"notes": ["G₀W₀ starts from r²SCAN without rVV10, whose gap on this structure is 0.81 eV.", "On 36 k-points, with the screening and the empty bands cut off at 100 eV, G₀W₀'s gap is an unconverged 0.89 eV. Extrapolating the mesh, from 16 and 36 points, changes that by +0.02 eV. Extrapolating the basis, by runs with harder PAW files and cutoffs of up to 260 eV on a coarser mesh, and by a remainder that is fitted to higher cutoffs in small cells, changes it by +0.08 eV. An edge lies between the mesh's points, where the correction is interpolated. The numerical error is about ±0.06 eV, mostly from the basis.", "The gap with spin–orbit coupling isn't given as a value. The coupling leaves r²SCAN with little or no gap. Adding its shifts all the same would leave 0.18 eV, which may be far out."]}, "run_times": {"this_property": ["G₀W₀@r²SCAN quasiparticle energies with their ground state, 3 runs (12 atoms): from 14 s (16 k-points, 1,006 bands, 100 eV screening cutoff) to 36 s (4 k-points, 2,044 bands, 165 eV screening cutoff) on 16 vCPUs, summing to 85 s.", "G₀W₀@r²SCAN quasiparticle energies with their ground state, 2 runs (12 atoms, 4 k-points): 18 s (1,006 bands, 100 eV screening cutoff) and 40 s (1,092 bands, 105 eV screening cutoff) on 4 vCPUs (AMD EPYC).", "G₀W₀@r²SCAN quasiparticle energies with their ground state (12 atoms, 4 k-points, 3,937 bands, 260 eV screening cutoff): 96 s on 60 vCPUs (Intel Xeon).", "r²SCAN+rVV10 single point with band energies, 2 runs (12 atoms, 98 k-points): 15 s (bands at 5 k-points) and 18 s (bands at 1 k-point) on 4 vCPUs (AMD EPYC).", "r²SCAN single point, 2 runs (12 atoms): 7 s (27 k-points) and 13 s (144 k-points) on 4 vCPUs (AMD EPYC).", "r²SCAN single point with band energies (12 atoms, 98 k-points, bands at 39 k-points): 8 s on 16 vCPUs (AMD EPYC).", "r²SCAN single point with band energies, 2 runs (12 atoms, 98 k-points): 11 s (bands at 3 k-points) and 25 s (bands at 1 k-point) on 4 vCPUs (AMD EPYC).", "r²SCAN+SOC single point with band energies (12 atoms, 36 k-points, with a search for the band edges over many further k-points): 22 s on 16 vCPUs (AMD EPYC).", "Together these used 2.3 vCPU-hours."]}}